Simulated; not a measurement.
{"formula": "ZrO2", "space_group": "P2_1/c", "property": "point defect", "of": {"defect": "interstitial Cl"}, "method": {"name": "r²SCAN supercell at one k-point, searched from several starting structures in PBEsol, corrected for its size, and set against HSE06's band edges, with the energies of the states that are stable or nearly so from a larger supercell of 144 atoms", "program": "VASP 6.6.1, with our DFT code for the band edges and the permittivity, and pydefect 0.10.1 for the correction", "known_error": "This sort of defect wasn't checked systematically, but donors' levels deeper than 0.1 eV were 0.4 eV from measured ones on average, and anion vacancies' 0.6 eV; formation energies were 0.5 eV off for Schottky and Frenkel pairs, nearly all in halides, and a like calculation of neutral oxygen vacancies was 0.8 eV off; those tests had no larger supercell."}, "notes": ["Charges from +3 to −1 were calculated, in a supercell of 72 atoms whose images lie 9.6 Å apart. There, at one mean-value k-point, away from Γ, VASP relaxed 29 defect structures with PBEsol, and then, with r²SCAN, the best at each charge that the defect held. A relaxation stops, often at its first step in the second functional, once it is predicted to gain under 4 meV more in the first or 8 meV in the second, and that gain is counted. One that runs out of steps may have up to 50 meV left. The size correction (after Kumagai and Oba) uses a static permittivity of 17 to 23 by axis.", "Cl₂ is taken as no richer than at 1000 K and 1 bar, and all else is at 0 K.", "The remaining notes are on the crystal's structure and ground state.", "The gap in r²SCAN is typically 20 to 30% too narrow, by our tests."], "caution": "Some of these results are doubtful; see the notes after them.", "structure": {"cell": {"a": 5.154, "b": 5.225, "c": 5.332, "beta": 99.41}, "sites": [["Zr", "4e", 0.2239, 0.0422, 0.2903], ["O", "4e", 0.0503, 0.7427, 0.5222], ["O", "4e", 0.4313, 0.1674, 0.6551]], "relaxed_in": "r²SCAN", "starting_structure": "a measured one from the Crystallography Open Database"}, "values": {"host_band_gap_eV": 5.21, "stable_charges": [3, 1, 0, -1], "further_charges_may_be_stable": true, "transition_levels": [{"charges": "+3/+1", "above_valence_band_eV": 1.35, "below_conduction_band_eV": 3.85}, {"charges": "+1/0", "above_valence_band_eV": 1.8, "below_conduction_band_eV": 3.41}, {"charges": "0/-1", "above_valence_band_eV": 1.89, "below_conduction_band_eV": 3.32}], "formation_energy_with_fermi_level_at_valence_band_top_eV": {"+3": 0.92, "+2": 2.34, "+1": 3.62, "0": 5.42, "-1": 7.31}, "formation_energy_with_fermi_level_in_mid_gap_eV": 4.71, "growth_for_these_energies": {"favours_the_defect": "most", "chemical_potentials_from_elements_at_0_K_eV": {"Cl": -1.2}, "in_equilibrium_with": ["Cl₂ gas at 1000 K and 1 bar"]}, "unpaired_electrons": {"+3": 0, "+1": 0, "0": 1, "-1": 0}, "capture_of_a_carrier": {"charge_before": 0, "captures": "electron", "zero_phonon_line_eV": 3.32, "relaxation_energy_eV": 1.42, "mean_phonon_energy_meV": 49, "huang_rhys_factor": 28.9, "classical_barrier_to_nonradiative_capture_eV": 0.64, "emission_peak_if_radiative_eV": 1.9, "emission_width_at_300_K_eV": 0.72}}, "ground_state": {"method": "r²SCAN", "program": "our DFT code", "energy_above_hull_meV_per_atom": 0, "magnetic_order": "none"}, "notes_on_the_results": {"notes": ["Aligned by the mean electrostatic potential, HSE06's valence-band top lies 0.70 eV below r²SCAN's, and its conduction-band bottom 0.36 eV above r²SCAN's, whose gap is 4.15 eV with the supercell's settings. Unless it is said below, a deep level stays put while those edges move, so its depth changes by that edge's shift.", "With r²SCAN, VASP also relaxed the states that are stable or nearly so in a larger supercell, of 144 atoms whose images lie 12.5 Å apart, and corrected them likewise. That changed their energies by +0.02 eV at +3, +0.07 eV at +2, +0.17 eV at +1, +0.04 eV at 0 and +0.09 eV at −1. The results include those changes, while the structures, the relaxation that follows a capture and any other state's energy are the first cell's. Counting from the valence-band top, the first cell alone gave (+3/+1) at 1.28 eV; (+1/−1) at 1.88 eV. A still larger cell might move (+1/0) by up to as much again, either way.", "The level (+3/+1) takes more than one electron at once, but there the charge +2 lies 0.07 eV higher, so near that a negative U isn't shown.", "At a charge of −1, it has 8 O at 2.47 to 2.99 Å and 4 Zr at 2.50 to 2.94 Å, and one O atom has moved 1.0 Å away from it. At a charge of 0, with one unpaired electron and 62% of the atoms' spin on one O, it has 4 O at 2.18 to 2.62 Å and 3 Zr at 2.50 to 2.60 Å, and one O atom has moved 0.8 Å away from it. At a charge of +1, it has 2 O at 1.89 Å. At a charge of +3, it has 4 O at 1.86 to 1.92 Å.", "From its element at 0 K, whatever else that would form, it costs 1.20 eV less.", "At a charge of 0 the defect can capture an electron from the conduction-band bottom, which frees 3.32 eV. The atoms then move, by 3.3 amu^½ Å in mass-weighted distance, and give 1.42 eV to phonons, so the emission peaks at 1.90 eV. Of that relaxation, 0.33 eV is the correction for the cell's size, mostly for the ions' polarisation beyond it. The motion and its forces are only those within the cell. By the forces that set off that motion, the phonons' mean energy is 49 meV, and so the Huang–Rhys factor is 29. That makes the band 0.62 eV wide at half its height in the cold, and 0.72 eV at 300 K. The two states' parabolas cross 0.64 eV up, which is the classical barrier to capture without light. Any error in HSE06's gap passes into these energies. Stiff modes rule the phonons' mean energy, so the Huang–Rhys factor is a lower bound. In our tests in GaN, this method's emission peaks were 0.15 to 0.9 eV too low.", "The search stops at a charge of +3, though the defect has more electrons to lose. So a level may be missing, and the formation energy too high where the Fermi level is low.", "The size correction reaches 1.5 eV in the first supercell, so the energy at a charge of +3 is less sure. The charge 0 is stable by only 0.05 eV, which is within this method's error, so it may not be stable at all. Each charge's spin was chosen at a k-point that splits degenerate levels, and in PBEsol unless another came close there, so a higher one may be the true one. Only its likeliest places were calculated, so a lower one may have been missed. Only the nearest neighbours are listed, so longer bonds may be left out. HSE06 often makes so wide a gap too narrow, by a few tenths of an eV or, in the widest, by over 2 eV, so levels may lie further from one edge or both than is given, and one just inside the true gap may be missed. The edges' error also passes into the formation energies of charged states, and of those with a shallow or localised carrier.", "The functionals r²SCAN, HSE06 and DD-RSH-CAM agree that this defect can turn positive (a donor level) or negative (an acceptor level), but not on its charges: in r²SCAN and DD-RSH-CAM it is stable at a charge of +3, +1, 0 and −1; in HSE06 at +3, +1 and −1. A level counts here however deep it is, and needn't dope the crystal. Further charges may be stable in each. Of the levels that can be compared, (0/−1) differs most: r²SCAN and DD-RSH-CAM put it 36% and 44% of the way up their gaps, and differ by 8% of the gap. These results aren't independent: each hybrid starts from r²SCAN's structures and spins and tries no other charge, and r²SCAN takes HSE06's band edges.", "Across a series of dopants between the atoms in this crystal, r²SCAN, HSE06 and DD-RSH-CAM mostly agree on the trend of the levels that all three give as values. Among 5 dopants, 18 pairs of those levels have the same charges and lie at least 5% of the gap apart in some functional, and all three put 17 of these pairs in the same order. That leaves out any level that one of them doesn't settle, on which they may agree less. On whether a dopant can turn positive, negative, both or neither anywhere in the gap, they agree for 6 of the 6 whose stable charges all three give."]}, "run_times": {"this_property": ["Our DFT code, r²SCAN single point (12 atoms, 72 k-points): 8 s on 4 vCPUs (AMD EPYC).", "Our DFT code, HSE06 single point with band energies (12 atoms, 40 k-points, bands at 5 k-points): 29 s on 16 vCPUs (AMD EPYC).", "Our DFT code, r²SCAN single point with band energies (12 atoms, 126 k-points, bands at 4 k-points): 7 s on 4 vCPUs (AMD EPYC).", "Our DFT code, r²SCAN DFPT Γ-point phonons, permittivity and Born charges with their ground state (12 atoms, 72 k-points, further k-points of its own for the field's response): 28 s on 16 vCPUs (Intel Xeon).", "pydefect, finite-size charge corrections, 37 runs: 2 to 3 s each on 4 vCPUs, summing to 75 s.", "Its runs, timed or not, include those on the perfect crystal, and any on an element, but not those behind its hull of competing phases."]}}